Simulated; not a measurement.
{"material": "amorphous SiO₂/largely crystalline HfO₂ with an oxide layer of Ac, at 10.9×10¹⁴ cations/cm²", "family": "thinner and thicker dipole layers between amorphous silica and largely crystalline hafnia", "design": {"dopant": "Ac", "codopant": null, "share": 50, "cations": 12}, "added_cations_1e14_per_cm2": {"Ac": 10.88}, "method": "Learned potentials made this structure. NEP89 quenched the two films, and PET-MAD relaxed them, and then, with every mass set to 25 u, melted the middle of the stack at 5000 K, held it at 3200 K for 4.5 ps, cooled it to 1400 K in 9 ps and then to 100 K, and relaxed it. r²SCAN at 500 eV (PAW, Γ point, dipole correction) then relaxed it for up to 12 steps, towards 0.12 eV/Å. Atoms tagged 0 stayed where the potentials put them, and those tagged 2 moved as one body. The undoped stacks' and crystalline oxides' values were calculated beforehand in the DFT code, with the same PAW files. A threshold shift is the vacuum step of a blank, which is the same stack with a layer of HfO₂, less this stack's. The blank's layer has as many cations as this one. What HSE06 adds to the blank is taken from a blank with eight. No cell was tested for whether bonds still join the silica to the hafnia.", "check_against_measurements": "At this dose the method failed its check. With La, Al and Y, mean shifts from the blank were 0.37 V off, where predicting no shift gives 0.29, though the three came out in the measured order. From the stack with no layer, which wasn't the check's zero, they were 0.20 V off. The measured values were interpolated or scaled from other doses, and the other elements and quantities are unchecked at this one. No measured shift was compared for Ac.", "limits": "There is no silicon channel, gate metal or fixed charge, and the layer was put at the interface by hand. The potentials have no explicit long-range electrostatics. PET-MAD's energies favour large dipoles more than r²SCAN's do, so it probably exaggerates differences between layers. The slab's free faces can set its gap. The melt's height is fixed by an assumed volume for each oxide, which the added thickness mostly repeats.", "note": "This is one small glass. Its step scatters from glass to glass by 0.6 to 1.2 V, depending on the layer, so only the mean of many is a prediction. A state's shares are as the DFT code divides it among the atoms, and another division would give other shares.", "zero_of_the_shifts": "The blank only adds HfO₂ to HfO₂, which should shift nothing, yet its vacuum step lies 0.41 ± 0.05 V from that of the stack with no layer, for an unknown cause. So the zero of these shifts is unsure by about that much, and those from the blank were mostly more negative than the measured ones.", "threshold_shift_of_all_cells_V": {"mean": -0.761, "standard_error": 0.081, "cells": 127, "mean_from_the_stack_with_no_layer": -0.349}, "r2SCAN": {"vacuum_step_hafnia_less_silica_eV": -1.598, "slab_gap_eV": 3.27, "highest_filled_state_shares": {"O": 0.94, "Si": 0.01, "Hf": 0.0, "Ac": 0.05}, "lowest_empty_state_shares": {"O": 0.39, "Si": 0.0, "Hf": 0.61, "Ac": 0.0}, "threshold_shift_V": -0.325, "largest_force_left_eV_per_angstrom": 0.073, "dopants": {"Ac": {"effective_coordination_number": 6.02, "oxygen_bond_angstrom": 2.575, "share_of_its_oxygens_on_Si": 0.63, "share_of_its_oxygens_on_Hf": 0.3}}, "Si_O_Si_bridges": 37, "oxygens_on_one_Si": 22, "O_O_bonds": 0}, "structure_from_the_learned_potentials": {"cell_angstrom": [10.5, 10.5, 32.0], "elements": "O O O O O O Si O Si Si Si O O O O O Si Si Si O O O O O O Si Si Si O O O Si O O O O Si O O O O Si O O O O Si Si O O Si Si O O Si O O O O O Si Si Si Si O O O Si O O O Si O O Hf O O Hf Hf Hf O O O Hf O O O O Hf O O O Hf O O Hf O O O O Hf O Hf O O Hf O O O O O O Hf Hf Hf O Hf Hf O O O Hf Hf O Hf O O O Hf O Hf O O O O O O O O Hf Hf O O Hf O O O O O Ac O Ac O Ac O Ac Ac Ac Ac O Ac O O Ac O O O Ac O O O Ac O Ac", "tags": "010001100100101110101101100111011110100001101111011100001100000110101010222211121121122122122121222111221222211122111111122211121211212121222211111111111111111111111111111111", "positions_angstrom": [[2.609, 7.785, 8.478], [0.963, 2.171, 12.763], [5.663, 5.964, 8.695], [4.306, 8.141, 6.53], [8.296, 1.01, 6.367], [5.416, 9.231, 14.608], [10.025, 1.503, 12.535], [8.242, 5.737, 7.69], [5.286, 4.387, 8.629], [2.273, 1.123, 15.814], [10.488, 8.053, 6.644], [6.395, 3.799, 7.62], [9.843, 5.244, 11.641], [2.153, 3.563, 5.91], [5.124, 3.797, 10.157], [1.184, 9.632, 9.856], [0.935, 5.619, 11.411], [8.825, 5.439, 6.204], [1.26, 8.058, 9.327], [3.838, 4.085, 7.967], [5.075, 0.75, 10.655], [1.543, 5.692, 12.867], [0.274, 1.742, 6.2], [5.277, 5.256, 12.468], [7.43, 2.744, 17.75], [6.728, 1.001, 6.697], [0.624, 3.317, 6.444], [7.63, 2.81, 16.078], [7.66, 7.116, 9.975], [10.003, 0.698, 11.094], [6.477, 1.127, 8.325], [5.916, 0.086, 9.478], [2.774, 8.53, 14.351], [7.188, 9.774, 10.168], [6.832, 8.406, 12.339], [6.797, 8.0, 7.714], [0.656, 3.331, 9.524], [1.538, 8.068, 6.126], [9.853, 0.628, 8.395], [2.889, 5.972, 6.455], [6.051, 10.086, 6.273], [3.853, 9.716, 14.425], [1.332, 1.822, 9.696], [4.785, 4.361, 5.55], [7.945, 7.935, 16.122], [1.505, 4.382, 10.441], [9.184, 6.939, 15.712], [0.29, 0.505, 9.705], [9.567, 6.902, 5.906], [9.618, 3.27, 10.024], [7.763, 8.418, 10.992], [8.932, 3.94, 11.335], [9.976, 4.324, 5.874], [4.895, 9.647, 8.595], [7.15, 6.618, 8.508], [6.222, 2.207, 5.713], [3.899, 0.248, 13.182], [1.159, 7.074, 10.639], [7.487, 4.775, 5.441], [0.604, 3.731, 7.999], [3.409, 4.463, 6.433], [5.507, 8.925, 7.276], [6.265, 3.812, 5.999], [5.878, 4.048, 11.634], [9.688, 6.173, 17.072], [0.049, 7.833, 8.296], [5.642, 2.672, 12.462], [2.859, 7.511, 6.895], [3.598, 0.09, 15.83], [9.984, 9.557, 6.295], [8.956, 2.776, 12.496], [9.77, 0.587, 6.788], [8.849, 3.675, 24.545], [1.856, 8.926, 24.552], [7.099, 10.339, 25.03], [3.599, 1.28, 26.559], [3.609, 10.008, 22.926], [6.786, 5.89, 21.07], [1.718, 3.279, 22.486], [5.351, 2.426, 26.133], [8.774, 5.933, 14.528], [2.753, 5.029, 22.222], [3.604, 8.971, 26.51], [10.224, 0.811, 20.98], [5.36, 4.311, 21.014], [1.852, 6.204, 24.742], [7.102, 6.53, 26.554], [3.163, 5.899, 19.377], [7.101, 5.089, 25.029], [1.852, 3.676, 24.548], [1.963, 5.226, 16.182], [5.354, 3.673, 24.546], [3.6, 10.338, 25.034], [5.291, 7.147, 21.845], [8.851, 8.924, 24.548], [4.254, 7.554, 19.885], [0.102, 6.53, 26.556], [5.349, 0.952, 24.744], [7.101, 1.281, 26.555], [3.802, 3.122, 18.602], [1.181, 6.193, 21.441], [0.007, 10.202, 22.9], [8.85, 2.427, 26.13], [3.602, 3.721, 26.504], [7.137, 9.772, 22.853], [1.853, 7.675, 26.134], [1.851, 0.953, 24.744], [0.1, 1.281, 26.557], [3.603, 6.528, 26.555], [10.409, 7.907, 15.129], [6.106, 6.849, 19.326], [10.4, 2.341, 22.278], [0.101, 10.34, 25.033], [3.601, 5.089, 25.028], [8.932, 8.725, 22.486], [9.292, 3.068, 16.062], [5.623, 2.705, 22.154], [3.457, 4.159, 20.199], [7.515, 2.251, 22.467], [8.16, 7.29, 21.395], [1.551, 0.071, 20.81], [5.352, 7.676, 26.13], [1.851, 2.426, 26.132], [0.1, 8.972, 26.508], [5.348, 9.04, 22.402], [0.291, 7.716, 22.409], [7.187, 4.957, 22.904], [8.851, 0.95, 24.742], [1.798, 9.235, 22.377], [5.349, 8.924, 24.545], [7.098, 1.211, 18.974], [2.57, 7.774, 21.241], [5.352, 6.201, 24.74], [7.888, 10.036, 18.173], [7.098, 8.972, 26.505], [4.848, 9.436, 20.526], [7.101, 3.723, 26.506], [5.495, 0.608, 18.0], [0.098, 3.723, 26.503], [0.101, 5.091, 25.03], [8.852, 7.676, 26.133], [8.852, 6.203, 24.742], [0.144, 4.882, 22.795], [8.785, 3.734, 22.413], [6.579, 3.91, 15.535], [5.825, 1.58, 20.546], [9.093, 9.717, 20.753], [9.278, 8.548, 11.509], [9.305, 1.763, 19.504], [6.352, 6.608, 14.072], [7.413, 4.356, 11.161], [3.389, 1.999, 11.721], [7.409, 1.315, 15.417], [2.007, 7.576, 16.655], [3.498, 2.478, 21.889], [0.588, 4.186, 14.633], [0.517, 8.862, 13.046], [9.764, 0.216, 16.413], [4.24, 4.244, 16.435], [3.694, 8.582, 18.261], [6.684, 0.411, 13.161], [8.356, 4.537, 20.552], [0.178, 6.189, 19.774], [9.087, 7.934, 18.935], [0.257, 8.979, 17.743], [9.4, 0.39, 13.527], [2.654, 2.591, 15.202], [9.928, 4.075, 18.67], [1.438, 3.697, 20.441], [1.169, 0.296, 14.946], [4.828, 6.548, 15.99], [3.48, 0.694, 19.198], [1.673, 1.24, 17.324], [5.854, 8.921, 17.023]]}, "structure_after_r2SCAN": {"cell_angstrom": [10.5, 10.5, 32.0], "elements": "O O O O O O Si O Si Si Si O O O O O Si Si Si O O O O O O Si Si Si O O O Si O O O O Si O O O O Si O O O O Si Si O O Si Si O O Si O O O O O Si Si Si Si O O O Si O O O Si O O Hf O O Hf Hf Hf O O O Hf O O O O Hf O O O Hf O O Hf O O O O Hf O Hf O O Hf O O O O O O Hf Hf Hf O Hf Hf O O O Hf Hf O Hf O O O Hf O Hf O O O O O O O O Hf Hf O O Hf O O O O O Ac O Ac O Ac O Ac Ac Ac Ac O Ac O O Ac O O O Ac O O O Ac O Ac", "tags": "010001100100101110101101100111011110100001101111011100001100000110101010222211121121122122122121222111221222211122111111122211121211212121222211111111111111111111111111111111", "positions_angstrom": [[2.609, 7.785, 8.478], [0.78, 2.412, 12.632], [5.663, 5.964, 8.695], [4.306, 8.141, 6.53], [8.296, 1.01, 6.367], [5.386, 9.249, 14.427], [9.934, 1.56, 12.459], [8.242, 5.737, 7.69], [5.286, 4.387, 8.629], [2.285, 1.261, 15.252], [10.488, 8.053, 6.644], [6.395, 3.799, 7.62], [9.856, 5.211, 11.623], [2.153, 3.563, 5.91], [5.123, 3.777, 10.123], [1.241, 9.657, 9.801], [0.936, 5.642, 11.362], [8.825, 5.439, 6.204], [1.259, 8.077, 9.313], [3.838, 4.085, 7.967], [5.178, 0.776, 10.696], [1.55, 5.817, 12.802], [0.274, 1.742, 6.2], [5.189, 5.316, 12.35], [7.13, 2.996, 17.427], [6.728, 1.001, 6.697], [0.624, 3.317, 6.444], [7.545, 3.0, 15.8], [7.69, 7.092, 9.946], [10.049, 0.691, 11.065], [6.477, 1.127, 8.325], [5.926, 0.086, 9.486], [2.769, 8.446, 14.279], [7.223, 9.759, 10.095], [7.017, 8.4, 12.283], [6.797, 8.0, 7.714], [0.651, 3.334, 9.527], [1.538, 8.068, 6.126], [9.853, 0.628, 8.395], [2.889, 5.972, 6.455], [6.051, 10.086, 6.273], [3.812, 9.66, 14.248], [1.346, 1.837, 9.669], [4.785, 4.361, 5.55], [7.941, 7.977, 15.974], [1.51, 4.398, 10.415], [9.245, 7.127, 15.492], [0.325, 0.514, 9.681], [9.567, 6.902, 5.906], [9.592, 3.294, 9.963], [7.87, 8.427, 10.904], [8.879, 3.962, 11.261], [9.976, 4.324, 5.874], [4.895, 9.647, 8.595], [7.15, 6.618, 8.508], [6.222, 2.207, 5.713], [3.718, 0.075, 12.922], [1.176, 7.074, 10.582], [7.487, 4.775, 5.441], [0.604, 3.731, 7.999], [3.409, 4.463, 6.433], [5.507, 8.925, 7.276], [6.265, 3.812, 5.999], [5.85, 4.094, 11.594], [9.848, 6.395, 16.832], [0.049, 7.833, 8.296], [5.638, 2.742, 12.449], [2.859, 7.511, 6.895], [3.514, 0.159, 15.58], [9.984, 9.557, 6.295], [8.776, 2.747, 12.359], [9.77, 0.587, 6.788], [8.723, 4.026, 24.226], [1.73, 9.277, 24.232], [6.973, 10.69, 24.711], [3.473, 1.631, 26.24], [3.486, 10.342, 22.636], [6.688, 6.182, 20.758], [1.604, 3.568, 22.174], [5.225, 2.778, 25.814], [8.922, 6.067, 14.332], [2.642, 5.312, 21.973], [3.479, 9.322, 26.191], [10.099, 1.158, 20.658], [5.287, 4.545, 20.702], [1.726, 6.555, 24.423], [6.976, 6.881, 26.235], [3.042, 6.126, 19.193], [6.975, 5.44, 24.71], [1.726, 4.027, 24.228], [1.897, 5.104, 16.084], [5.228, 4.024, 24.227], [3.474, 10.69, 24.714], [5.194, 7.465, 21.579], [8.725, 9.275, 24.229], [4.132, 7.786, 19.647], [-0.024, 6.881, 26.237], [5.224, 1.303, 24.425], [6.975, 1.632, 26.236], [3.703, 3.24, 18.359], [1.112, 6.511, 21.171], [-0.108, 10.551, 22.6], [8.724, 2.778, 25.811], [3.476, 4.073, 26.185], [7.003, 10.119, 22.55], [1.727, 8.026, 25.815], [1.726, 1.305, 24.424], [-0.026, 1.633, 26.238], [3.477, 6.879, 26.236], [10.383, 8.193, 14.972], [5.98, 7.128, 19.049], [10.251, 2.676, 21.973], [-0.025, 10.692, 24.714], [3.476, 5.44, 24.709], [8.803, 9.059, 22.149], [9.208, 3.205, 15.922], [5.508, 2.88, 21.77], [3.372, 4.336, 19.895], [7.388, 2.634, 22.281], [8.034, 7.632, 21.068], [1.433, 0.413, 20.482], [5.226, 8.027, 25.811], [1.725, 2.778, 25.813], [-0.026, 9.323, 26.189], [5.221, 9.374, 22.056], [0.168, 8.075, 22.06], [7.135, 5.392, 22.622], [8.725, 1.302, 24.423], [1.68, 9.593, 22.032], [5.224, 9.275, 24.226], [6.979, 1.397, 18.584], [2.475, 8.083, 20.998], [5.226, 6.552, 24.421], [7.884, 10.271, 17.825], [6.973, 9.324, 26.186], [4.627, 9.716, 20.224], [6.975, 4.074, 26.187], [5.383, 0.69, 17.721], [-0.028, 4.074, 26.184], [-0.025, 5.442, 24.71], [8.726, 8.027, 25.814], [8.726, 6.554, 24.423], [0.019, 5.222, 22.511], [8.666, 4.093, 22.09], [6.641, 4.17, 15.15], [5.856, 1.762, 20.26], [8.946, 10.082, 20.46], [9.422, 8.572, 11.235], [9.216, 2.054, 19.154], [6.384, 6.599, 13.952], [7.38, 4.457, 11.107], [3.313, 2.123, 11.861], [7.334, 1.506, 15.177], [1.974, 7.509, 16.506], [3.393, 2.776, 21.642], [0.417, 4.328, 14.426], [0.664, 8.905, 12.838], [9.76, 0.381, 16.047], [4.227, 4.267, 16.114], [3.582, 8.725, 17.988], [6.652, 0.444, 12.929], [8.239, 4.857, 20.25], [0.134, 6.443, 19.522], [9.109, 8.226, 18.641], [0.365, 9.304, 17.601], [9.307, 0.436, 13.429], [2.897, 2.575, 14.498], [9.933, 4.323, 18.327], [1.352, 3.907, 20.154], [1.204, 0.387, 14.43], [4.755, 6.594, 15.885], [3.177, 0.727, 18.531], [1.578, 1.639, 16.673], [5.827, 8.929, 16.832]]}, "run_times": ["melt and quench of 2 cells with the learned potential PET-MAD, 64 runs (174 atoms): 2,699 to 5,147 s each on 4 vCPUs (AMD EPYC, Intel Xeon).", "r²SCAN relaxation, 128 runs (174 atoms): 419 to 4,135 s each on 16 vCPUs (AMD EPYC, Intel Xeon).", "a step, with no result as it stopped with an error, 8 runs: 7 to 9 s each on 16 vCPUs (AMD EPYC, Intel Xeon)."]}